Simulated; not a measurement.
{"material": "PtSn₂ on N-terminated diamond(110)", "family": "contacts to diamond", "design": {"semiconductor": "diamond", "face": "(110)", "contact": "PtSn2", "termination": "N"}, "name": "PtSn₂ on N-terminated diamond(110)", "semiconductor": "diamond", "semiconductor_face": "(110)", "contact": "PtSn2", "contact_structure": "relaxed from COD 1539835", "contact_space_group": "Fm-3m", "spin": "none, so any magnetic order is left out", "terminating_element": "N", "segregated_element": null, "method": "Periodic cells of alternating semiconductor and contact, each with two interfaces and its own orientation of the contact, which takes the strain. The learned potential PET-MAD chose each cell's endings and arrangement. Our DFT code then relaxed all but the semiconductor's middle in r²SCAN (PAW, 480 eV). A barrier joins r²SCAN's Fermi level to the bulk's HSE06 band edges through the electrostatic potential in that middle, with spin–orbit coupling in the valence edge. It and the interface energy are means of the cell's two interfaces. The interface energy is against the bulk semiconductor and the strained contact, whose strain energy is the learned potential's, at the chemical potentials given, which are in the middle of any range that is left free, and against the pure element for any added atoms. That with no reservoir has each cell at the potentials that favour it least, of those that the two crystals allow. A relaxation has settled once its forces are under 0.12 eV/Å and the next step promises under 0.03 eV, or once they are under 0.35 eV/Å and two steps have gained under 0.03 eV.", "check_against_measurements": {"summary": "This method failed its comparison with measurements on such contacts. Against published hole barriers of 38 contacts on bare or terminated diamond, it was 0.62 eV off (root mean square), and 0.31 eV too high on average. The difference between two contacts or terminations was 0.66 eV off, which ties with the 0.67 eV of predicting none. Compounds and interface energies are unchecked. That comparison came before terminated faces were made to keep their order, and a rerun of most of those cases was no better. The calculated gap is 5.30 eV, against a measured 5.47 (as quoted by Baumann and Nemanich, Journal of Applied Physics 83, 2072, 1998). So these values are this method's, and aren't known to be a real contact's.", "properties": {}}, "notes": ["with one cell, the barrier is that of the arrangement found, and another search could give a different one", "every interface is clean and at 0 K; the search lets the outer 3 to 4 Å of each crystal mix, which for a reactive metal can take up most or all of the contact, as that may be only 11 Å thick", "the search is short and can miss the lowest arrangement, and the barriers have no image lowering or band bending", "the k-mesh is shifted to leave out the zone's centre, so states at a band's very edge aren't sampled; a negative barrier means that the Fermi level lies in the band, and its size is rough", "VASP supplied the band edges' small steps from the k-mesh to the true extrema, and the spin–orbit shift", "each face has one terminating atom for each of its outer atoms, and the search favoured arrangements that keep that layer on it under the contact"], "electron_barrier_eV": 1.75, "hole_barrier_eV": 3.54, "hse06_band_gap_eV": 5.3, "interface_energy_J_per_m2": 6.37, "interface_energy_with_no_reservoir_J_per_m2": 6.37, "values_are": "means over the cells", "cells_without_a_result": 0, "barrier_standard_error_eV": 0.17, "barrier_standard_error_is": "from the 0.17 eV by which such a contact's cells usually scatter", "chemical_potentials_against_the_elements_eV": {"C": 0.0, "Pt": -0.78, "Sn": -0.39}, "cells": [{"contact_face": "(110)", "contact_strains_percent": [-4.8, -4.8], "area_angstrom2": 26.9, "formula": "C90N12Pt6Sn12", "electron_barrier_eV": 1.75, "hole_barrier_eV": 3.54, "interface_energy_J_per_m2": 6.37, "k_mesh": [6, 4, 1], "largest_force_eV_per_angstrom": 0.321, "relaxation_settled": true, "thickest_mixed_layer_angstrom": 0.0, "contact_atoms": 18, "contact_atoms_over_3.6_angstrom_from_the_semiconductors": 18, "structure_from_the_learned_potential": {"lattice_angstrom": [[2.518, 3.561, 0.0], [-5.035, 3.561, 0.0], [2.341, -1.244, 38.638]], "species": ["Sn", "Sn", "Pt", "Pt", "Sn", "Sn", "N", "N", "N", "N", "N", "N", "C", "C", "C", "C", "C", "C", "C", "C", "C", "C", "C", "C", "C", "C", "C", "C", "C", "C", "C", "C", "C", "C", "C", "C", "C", "C", "C", "C", "C", "C", "C", "C", "C", "C", "C", "C", "C", "C", "C", "C", "C", "C", "C", "C", "C", "C", "C", "C", "C", "C", "C", "C", "C", "C", "C", "C", "C", "C", "C", "C", "C", "C", "C", "C", "C", "C", "C", "C", "C", "C", "C", "C", "C", "C", "C", "C", "C", "C", "C", "C", "C", "C", "C", "C", "C", "C", "C", "C", "C", "C", "N", "N", "N", "N", "N", "N", "Sn", "Sn", "Pt", "Pt", "Sn", "Sn", "Pt", "Sn", "Sn", "Pt", "Sn", "Sn"], "cartesian_positions_angstrom": [[0.104, 1.913, -16.3], [-2.464, 3.728, -16.229], [0.076, 4.602, -16.441], [-3.736, 4.624, -14.061], [1.206, 3.801, -13.852], [-1.177, 5.48, -13.613], [-2.508, 7.112, -10.649], [0.01, 3.553, -10.653], [-1.251, 0.916, -10.656], [-1.255, 4.464, -10.652], [-2.522, 3.552, -10.657], [-3.772, 4.464, -10.648], [0.01, 2.682, -9.447], [-2.513, 6.24, -9.448], [-1.254, 5.343, -9.451], [-3.77, 5.341, -9.449], [-2.512, 2.679, -9.453], [-1.249, 1.787, -9.451], [0.002, 3.564, -8.178], [-2.514, 3.559, -8.18], [1.261, 4.459, -8.184], [-1.257, 4.459, -8.18], [-3.772, 4.459, -8.178], [2.521, 3.563, -8.18], [0.001, 2.673, -6.922], [-2.515, 6.235, -6.918], [-2.516, 2.674, -6.916], [-1.258, 5.344, -6.915], [-1.256, 1.783, -6.919], [1.259, 1.785, -6.914], [0.004, 0.005, -5.66], [0.0, 3.564, -5.669], [-1.257, 4.452, -5.66], [1.26, 4.454, -5.662], [-2.514, 3.562, -5.657], [-3.772, 4.455, -5.658], [-2.514, 6.23, -4.405], [1.262, 1.782, -4.399], [-1.253, 5.342, -4.404], [-2.514, 2.671, -4.402], [0.004, 2.673, -4.412], [-1.255, 1.782, -4.402], [-2.518, 3.561, -3.147], [-1.259, 4.451, -3.147], [-2.518, 7.121, -3.147], [-3.777, 4.451, -3.147], [0.0, 3.561, -3.147], [-1.259, 0.89, -3.147], [-1.259, 5.341, -1.888], [-2.518, 2.67, -1.888], [-3.777, 5.341, -1.888], [-2.518, 6.231, -1.888], [-1.259, 1.78, -1.888], [0.0, 2.67, -1.888], [-2.518, 3.561, -0.629], [-1.259, 4.451, -0.629], [-2.518, 7.121, -0.629], [-3.777, 4.451, -0.629], [0.0, 3.561, -0.629], [1.259, 4.451, -0.629], [-1.259, 5.341, 0.629], [-2.518, 2.67, 0.629], [-3.777, 5.341, 0.629], [-2.518, 6.231, 0.629], [-1.259, 1.78, 0.629], [0.0, 2.67, 0.629], [-2.518, 3.561, 1.888], [-1.259, 4.451, 1.888], [-2.518, 7.121, 1.888], [-3.777, 4.451, 1.888], [0.0, 3.561, 1.888], [1.259, 4.451, 1.888], [-1.259, 5.341, 3.147], [-2.518, 2.67, 3.147], [-3.777, 5.341, 3.147], [-2.518, 6.231, 3.147], [-1.259, 1.78, 3.147], [0.0, 2.67, 3.147], [-1.263, 4.449, 4.4], [-3.782, 4.451, 4.407], [-2.523, 3.562, 4.405], [1.255, 4.447, 4.401], [-0.005, 3.561, 4.404], [-5.039, 3.558, 4.408], [-0.01, 2.671, 5.659], [-1.266, 1.776, 5.658], [-3.786, 5.34, 5.665], [-2.524, 2.667, 5.658], [-1.264, 5.336, 5.658], [-2.523, 6.225, 5.662], [-1.272, 4.452, 6.92], [-0.013, 3.555, 6.925], [-1.268, 0.886, 6.918], [-2.526, 7.111, 6.923], [-2.527, 3.554, 6.92], [-3.786, 4.449, 6.924], [-2.528, 6.232, 8.193], [-0.007, 2.671, 8.192], [-2.528, 2.665, 8.184], [-1.27, 5.333, 8.189], [-1.265, 1.772, 8.187], [-3.787, 5.334, 8.192], [-2.526, 7.119, 9.387], [-2.526, 3.544, 9.382], [-1.267, 4.457, 9.39], [-0.007, 3.548, 9.392], [-3.789, 4.462, 9.395], [-1.26, 0.897, 9.389], [-0.114, 2.496, 12.425], [-2.495, 4.176, 12.604], [-2.585, 6.91, 12.836], [-1.356, 3.366, 15.206], [1.183, 4.243, 15.008], [-1.385, 6.058, 15.069], [-2.621, 6.927, 17.472], [-2.577, 4.226, 17.518], [-0.137, 2.501, 17.513], [-1.358, 3.36, 19.933], [1.193, 4.228, 19.898], [-1.402, 6.062, 19.883]]}, "structure_relaxed_in_r2scan": {"lattice_angstrom": [[2.518, 3.561, 0.0], [-5.035, 3.561, 0.0], [2.347, -1.298, 39.134]], "species": ["Sn", "Sn", "Pt", "Pt", "Sn", "Sn", "N", "N", "N", "N", "N", "N", "C", "C", "C", "C", "C", "C", "C", "C", "C", "C", "C", "C", "C", "C", "C", "C", "C", "C", "C", "C", "C", "C", "C", "C", "C", "C", "C", "C", "C", "C", "C", "C", "C", "C", "C", "C", "C", "C", "C", "C", "C", "C", "C", "C", "C", "C", "C", "C", "C", "C", "C", "C", "C", "C", "C", "C", "C", "C", "C", "C", "C", "C", "C", "C", "C", "C", "C", "C", "C", "C", "C", "C", "C", "C", "C", "C", "C", "C", "C", "C", "C", "C", "C", "C", "C", "C", "C", "C", "C", "C", "N", "N", "N", "N", "N", "N", "Sn", "Sn", "Pt", "Pt", "Sn", "Sn", "Pt", "Sn", "Sn", "Pt", "Sn", "Sn"], "cartesian_positions_angstrom": [[0.067, 1.961, -16.623], [-2.476, 3.76, -16.615], [0.054, 4.641, -16.728], [-3.725, 4.646, -14.416], [1.26, 3.789, -14.17], [-1.157, 5.502, -14.16], [-2.513, 7.117, -10.667], [-0.003, 3.557, -10.657], [-1.26, 0.892, -10.664], [-1.268, 4.451, -10.662], [-2.522, 3.546, -10.674], [-3.772, 4.453, -10.665], [-0.002, 2.676, -9.459], [-2.519, 6.241, -9.464], [-1.26, 5.33, -9.462], [-3.776, 5.327, -9.463], [-2.52, 2.681, -9.465], [-1.262, 1.768, -9.462], [0.003, 3.552, -8.176], [-2.517, 3.554, -8.18], [1.259, 4.454, -8.177], [-1.257, 4.449, -8.181], [-3.778, 4.45, -8.179], [2.516, 3.554, -8.18], [0.003, 2.668, -6.915], [-2.514, 6.229, -6.919], [-2.514, 2.667, -6.92], [-1.256, 5.339, -6.921], [-1.255, 1.778, -6.914], [1.263, 1.779, -6.92], [0.006, -0.002, -5.661], [0.002, 3.562, -5.66], [-1.257, 4.451, -5.662], [1.264, 4.447, -5.657], [-2.514, 3.559, -5.664], [-3.772, 4.449, -5.663], [-2.517, 6.23, -4.403], [1.262, 1.778, -4.405], [-1.257, 5.342, -4.405], [-2.516, 2.67, -4.406], [0.004, 2.668, -4.404], [-1.256, 1.782, -4.403], [-2.518, 3.561, -3.147], [-1.259, 4.451, -3.147], [-2.518, 7.121, -3.147], [-3.777, 4.451, -3.147], [0.0, 3.561, -3.147], [-1.259, 0.89, -3.147], [-1.259, 5.341, -1.888], [-2.518, 2.67, -1.888], [-3.777, 5.341, -1.888], [-2.518, 6.231, -1.888], [-1.259, 1.78, -1.888], [0.0, 2.67, -1.888], [-2.518, 3.561, -0.629], [-1.259, 4.451, -0.629], [-2.518, 7.121, -0.629], [-3.777, 4.451, -0.629], [0.0, 3.561, -0.629], [1.259, 4.451, -0.629], [-1.259, 5.341, 0.629], [-2.518, 2.67, 0.629], [-3.777, 5.341, 0.629], [-2.518, 6.231, 0.629], [-1.259, 1.78, 0.629], [0.0, 2.67, 0.629], [-2.518, 3.561, 1.888], [-1.259, 4.451, 1.888], [-2.518, 7.121, 1.888], [-3.777, 4.451, 1.888], [0.0, 3.561, 1.888], [1.259, 4.451, 1.888], [-1.259, 5.341, 3.147], [-2.518, 2.67, 3.147], [-3.777, 5.341, 3.147], [-2.518, 6.231, 3.147], [-1.259, 1.78, 3.147], [0.0, 2.67, 3.147], [-1.258, 4.45, 4.405], [-3.776, 4.452, 4.406], [-2.517, 3.561, 4.405], [1.26, 4.451, 4.405], [0.001, 3.561, 4.406], [-5.034, 3.561, 4.404], [0.001, 2.67, 5.663], [-1.258, 1.781, 5.662], [-3.775, 5.342, 5.663], [-2.517, 2.671, 5.663], [-1.258, 5.342, 5.662], [-2.517, 6.232, 5.662], [-1.259, 4.456, 6.923], [0.001, 3.559, 6.923], [-1.258, 0.894, 6.923], [-2.516, 7.12, 6.922], [-2.516, 3.558, 6.923], [-3.775, 4.455, 6.923], [-2.517, 6.244, 8.203], [0.001, 2.681, 8.204], [-2.516, 2.681, 8.204], [-1.258, 5.334, 8.204], [-1.257, 1.772, 8.203], [-3.776, 5.333, 8.204], [-2.518, 7.121, 9.402], [-2.515, 3.559, 9.401], [-1.257, 4.457, 9.404], [0.004, 3.558, 9.404], [-3.778, 4.456, 9.404], [-1.257, 0.896, 9.403], [-0.157, 2.474, 12.847], [-2.574, 4.186, 12.876], [-2.627, 6.891, 13.11], [-1.37, 3.336, 15.423], [1.159, 4.217, 15.306], [-1.383, 6.015, 15.317], [-2.632, 6.899, 17.691], [-2.607, 4.212, 17.735], [-0.136, 2.464, 17.734], [-1.372, 3.339, 20.133], [1.168, 4.213, 20.089], [-1.396, 6.027, 20.09]]}}], "run_times": ["structure search with the learned potential PET-MAD (120 atoms): 981 s on 16 vCPUs (AMD EPYC).", "r²SCAN relaxation in our DFT code (120 atoms): 287 s on 16 vCPUs (Intel Xeon).", "r²SCAN single point in our DFT code (120 atoms): 176 s on 16 vCPUs (Intel Xeon)."]}